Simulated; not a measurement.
{"film": "amorphous Si₄O₅N₂", "guest": "Pd", "method": "Plane-wave PAW DFT in our DFT code, at Γ, in fixed periodic cells with one added atom of the guest. Many starts were proposed by a learned potential, and r²SCAN found every structure here, with a cutoff of 330 eV, coarse grids and a held total spin. Energies are single points at those structures, with a free spin and the program's search for lower electronic states, in r²SCAN, r²SCAN+rVV10 and PBEsol at 570 eV, and in HSE06 and DD-PBE0 at 510 eV. (The cutoffs are smooth, and the program's warnings quote their upper ends, 10% higher.) Another method may prefer another site, spin or path than r²SCAN's. DD-PBE0 is PBE0 with 1/ε∞ of exact exchange, here 0.39. A full shell with a wide gap was tested for a magnetic state only in r²SCAN. There is no spin–orbit coupling, and no thermal or zero-point term. A cell's highest filled and lowest empty Kohn–Sham levels are given where they lie at the guest, shifted for its images, which can put them outside the gap.", "cells": "The film is modelled by 6 periodic cells, with no surface, which were chosen from 32 for a low energy, a wide gap and few dangling bonds. First learned NEP potentials quenched them from the melt at a median rate of about 4 K/ps and a chosen density, with springs against gas molecules, and the learned PET-MAD-S 1.6 annealed those. r²SCAN, in an earlier build of our DFT code, then aged each by keeping whichever of over 100 local disturbances lowered it, and r²SCAN+rVV10 relaxed it to zero stress. This record uses 2 of them.", "check_against_measurements": "We found no measured energy of solution or charge level to check these against. Ten ions' bonds in silica, two silicate glasses and As₂Se₃ were a mean of 3.7% from those in X-ray absorption, and mostly too long, which missed our mark of 3%. The measured ions have compensating charges nearby, which these lack, and six are in a glass of another composition.", "known_errors": "Cells scatter by a median 0.14 eV, and in 10 trials another seed's first search moved the stablest energy by a mean of 0.15 eV (each about 6% of a typical one), and at worst by 0.65 eV. In cells four times as large, 9 energies at charge +1 moved by a mean of 0.02 eV (about 1%), 16 at +2 by 0.10 eV (2%), and 10 at higher charges by 0.25 eV (5%), and at worst by 0.53 eV. About a tenth of charged sites have a potential that is centred away from the guest, and can be further off. VASP's r²SCAN, at the same structures, differed from 21 energies of solution by a mean of 0.04 eV (1.5%). A search twice as hard found a site over 0.1 eV lower for 16 of 81 charges, and ended that much higher for 3. Real films have rarer and deeper sites, and other defects, than a few small cells do, and their density may differ.", "film_alone": {"atoms_in_a_cell": {"N": 20, "O": 50, "Si": 40}, "density_g_per_cm3": 2.5, "r²SCAN_permittivity_at_Γ_as_a_median_of_three_cells": {"static": 4.71, "optical": 2.55}, "gap_at_Γ_eV": {"r²SCAN": 4.7, "r²SCAN+rVV10": 4.6, "PBEsol": 4.09, "HSE06": 5.65, "DD-PBE0": 7.7}}, "definitions": "An energy of solution is that of moving one atom from its own crystal (fcc Pd, relaxed in each semilocal method on a dense mesh), or from the vacuum, to the lowest site found in a cell. Any electrons go to or from the middle of that method's gap. A real contact sets another Fermi level, and each eV higher adds the charge × 1 eV, so a negative energy needn't mean that the metal dissolves. A charge is the whole cell's, and needn't be the guest's oxidation state. Its images are corrected by Kumagai and Oba's scheme. Charges from −1 to +2 were tried. A learned potential relaxed over 100 starts in a cell, in its voids and its bonds, and at each charge r²SCAN relaxed the lowest few and some others. In cell 2 r²SCAN also started from low sites found there for Pt. The guest replaces no atom, so a slow reaction with the film could end lower. A charge has values only if r²SCAN leaves no loose electron, hole or spin in the film in at least half of the cells, though the film's own bonds may take up or give a pair of electrons. A level under 0 or over the gap lies in a band. Two of the film's atoms count as bonded up to 0.33 Å over their covalent radii's sum, unless both are Si, Ge, B or P and they share two or more N, O or C neighbours. A bond is listed as broken or made only if their distance also changes by over 0.5 Å, and a metal's contacts with metals, Si or Ge aren't listed.", "stablest_charge_at_mid-gap": {"r²SCAN": "0", "r²SCAN+rVV10": "0", "PBEsol": "0", "HSE06": "0", "DD-PBE0": "0"}, "its_mean_energy_of_solution_eV": {"from_its_crystal": {"r²SCAN": 0.92, "r²SCAN+rVV10": 0.91, "PBEsol": 1.12}, "from_the_free_atom": {"r²SCAN": -3.17, "r²SCAN+rVV10": -3.53, "PBEsol": -3.33, "HSE06": -2.31, "DD-PBE0": -2.13}}, "references'_moments_μB": {"an_atom_of_its_crystal": {"r²SCAN": 0.4, "r²SCAN+rVV10": 0.4, "PBEsol": 0.2}}, "mean_charge_levels_over_the_valence_edge_eV": {"r²SCAN": {"+2/+1": -0.22, "+1/0": 0.99, "0/−1": 3.48}, "r²SCAN+rVV10": {"+2/+1": -0.2, "+1/0": 1.0, "0/−1": 3.46}, "PBEsol": {"+2/+1": -0.3, "+1/0": 0.75, "0/−1": 3.38}, "HSE06": {"+2/+1": 0.38, "+1/0": 1.61, "0/−1": 4.26}, "DD-PBE0": {"+2/+1": 1.42, "+1/0": 2.82, "0/−1": 5.36}}, "methods_agree_on": {"the_stablest_charge": true, "the_sign_from_its_crystal": true, "the_sign_from_the_free_atom": true}, "by_charge": {"0": {"mean_from_its_crystal_eV": {"r²SCAN": 0.92, "r²SCAN+rVV10": 0.91, "PBEsol": 1.12}, "mean_from_the_free_atom_eV": {"r²SCAN": -3.17, "r²SCAN+rVV10": -3.53, "PBEsol": -3.33, "HSE06": -2.31, "DD-PBE0": -2.13}, "r²SCAN_lowest_sites": {"cell 1": {"film's_bonds_changed": {"broken": {"Si–N": 1}}, "neighbours_Å": "N 2.03, Si 2.21, N 2.24", "guest's_Bader_charge_e": -0.16, "cell's_moment_μB": 0, "highest_filled_level": {"over_the_film's_valence_edge_eV": 1.03, "share_on_the_guest": 0.5}, "lowest_empty_level": {"over_the_film's_valence_edge_eV": 4.67, "share_on_the_guest": 0.36}}, "cell 2": {"from_its_crystal_eV": 0.52, "film's_bonds_changed": {"broken": {"Si–N": 1}}, "neighbours_Å": "N 2.06, Si 2.23, O 2.32", "guest's_Bader_charge_e": -0.11, "cell's_moment_μB": 0, "highest_filled_level": {"over_the_film's_valence_edge_eV": 0.51, "share_on_the_guest": 0.5}, "lowest_empty_level": {"over_the_film's_valence_edge_eV": 3.35, "share_on_the_guest": 0.4}, "atoms_within_3.6_Å_of_the_guest_xyz": "N -1.77 0.68 -0.81; Si 0.70 2.01 0.63; O 1.99 -0.66 1.00; O -1.07 -2.62 0.55; O 1.31 1.61 2.08; O 1.86 -2.09 -1.03; Si -2.91 -0.59 -0.71; O 1.83 2.58 -0.35; Si 2.28 0.35 2.30; Si -1.88 1.91 -1.96; O -3.08 -1.05 0.86; O -0.26 3.27 0.95; Si 2.95 -1.74 0.12; O -0.47 2.18 -2.77"}}}, "+1": {"mean_from_its_crystal_eV": {"r²SCAN": 2.28, "r²SCAN+rVV10": 2.21, "PBEsol": 2.41}, "mean_from_the_free_atom_eV": {"r²SCAN": -1.81, "r²SCAN+rVV10": -2.23, "PBEsol": -2.04, "HSE06": -1.1, "DD-PBE0": -1.1}, "r²SCAN_lowest_sites": {"cell 1": {"charge_correction_in_that_eV": 0.32, "film's_bonds_changed": "none", "neighbours_Å": "N 2.16, N 2.26, O 2.51, N 2.54", "guest's_Bader_charge_e": 0.51, "cell's_moment_μB": 1.0, "guest's_Hirshfeld_moment_μB": 0.74, "highest_filled_level": {"over_the_film's_valence_edge_eV": 0.04, "share_on_the_guest": 0.53}, "lowest_empty_level": {"over_the_film's_valence_edge_eV": 1.61, "share_on_the_guest": 0.7}, "atoms_within_3.6_Å_of_the_guest_xyz": "N -0.45 -1.31 1.66; N -0.30 1.35 -1.78; O -1.84 1.69 0.29; N 0.84 -1.53 -1.85; Si 0.14 -0.16 -2.65; Si -1.99 1.60 -1.34; Si -1.28 -2.64 0.89; Si -2.09 -0.93 2.38; O -2.92 0.30 -1.66; O 0.78 0.22 3.33; N -1.21 -3.15 -0.73; Si 0.08 -1.22 3.34"}, "cell 2": {"from_its_crystal_eV": 2.19, "charge_correction_in_that_eV": 0.28, "film's_bonds_changed": {"broken": {"Si–N": 3, "Si–O": 1}, "made": {"Si–N": 1, "Si–O": 2}}, "neighbours_Å": "N 1.93, N 2.08, Si 2.33", "guest's_Bader_charge_e": 0.15, "cell's_moment_μB": 1.0, "guest's_Hirshfeld_moment_μB": 0.4, "lowest_empty_level": {"over_the_film's_valence_edge_eV": 0.21, "share_on_the_guest": 0.39}}}}, "+2": {"mean_from_its_crystal_eV": {"r²SCAN": 4.85, "r²SCAN+rVV10": 4.71, "PBEsol": 4.75}, "mean_from_the_free_atom_eV": {"r²SCAN": 0.75, "r²SCAN+rVV10": 0.27, "PBEsol": 0.31, "HSE06": 1.34, "DD-PBE0": 1.33}, "r²SCAN_lowest_sites": {"cell 1": {"charge_correction_in_that_eV": 1.14, "film's_bonds_changed": {"broken": {"Si–N": 1}, "made": {"Si–O": 1}}, "guest's_Bader_charge_e": 0.76, "cell's_moment_μB": 0, "highest_filled_level": {"over_the_film's_valence_edge_eV": -1.05, "share_on_the_guest": 0.28}, "lowest_empty_level": {"over_the_film's_valence_edge_eV": 0.06, "share_on_the_guest": 0.53}, "atoms_within_3.6_Å_of_the_guest_xyz": "N -0.03 -1.40 1.50; N -0.27 1.38 -1.68; N 0.80 -1.38 -1.71; O -1.75 1.55 0.41; Si 0.13 -0.07 -2.66; Si -1.97 1.63 -1.24; Si -1.18 -2.53 0.98; O -2.90 0.35 -1.62; N -1.22 -3.08 -0.65; Si 0.04 -1.09 3.20; O 0.60 0.42 3.30; O -2.65 -1.82 1.34; Si -0.01 -2.97 -1.83"}, "cell 2": {"from_its_crystal_eV": 5.17, "charge_correction_in_that_eV": 1.21, "film's_bonds_changed": {"broken": {"Si–N": 2, "Si–O": 1}, "made": {"Si–N": 1, "Si–O": 2}}, "neighbours_Å": "N 1.96, N 2.15, O 2.36", "guest's_Bader_charge_e": 0.74, "cell's_moment_μB": 2.0, "guest's_Hirshfeld_moment_μB": 1.09, "lowest_empty_level": {"over_the_film's_valence_edge_eV": -1.02, "share_on_the_guest": 0.39}}}}}, "doubts": ["Some of these results are doubtful; see the notes after them."], "notes_on_the_results": {"doubts": ["At charge +1, the cells' sites rank quite differently in DD-PBE0 than in r²SCAN, so the mean there is probably too high, and its levels unsure."]}, "run_times": ["the guest's starting places, by geometry alone, 2 runs: 11 s each on 4 vCPUs (AMD EPYC 9755).", "relaxations with a learned potential, and not DFT, 16 runs (111 atoms): 3 to 19 s each on one shared H100.", "relaxations at each charge, in r²SCAN at the searches' cutoff, in our DFT code, 2 runs (111 atoms): 126 to 160 s each on one H100.", "single points in r²SCAN, then r²SCAN+rVV10, then PBEsol, with the search for lower states, in our DFT code, 10 runs (110 to 111 atoms): 59 to 351 s each on 8 vCPUs (AMD EPYC, AMD EPYC 9755).", "single points in HSE06, then DD-PBE0, with the search for lower states, in our DFT code, 2 runs (110 atoms): 13 s each on one H200.", "relaxations of the film with the guest taken out, in r²SCAN at the searches' cutoff, in our DFT code, 3 runs (110 atoms): 120 to 574 s each on 4 vCPUs (AMD EPYC 9755).", "single points in HSE06, then DD-PBE0, with the search for lower states, in our DFT code, 7 runs (111 atoms): 30 to 61 s each on one H100.", "relaxations at each charge, in r²SCAN at the searches' cutoff, in our DFT code, 4 runs (111 atoms): 88 to 165 s each on 4 vCPUs (AMD EPYC 9755).", "single points in r²SCAN, with the search for lower states, in our DFT code, 2 runs (110 atoms): 106 to 143 s each on 8 vCPUs (AMD EPYC 9755).", "single points in HSE06, then DD-PBE0, with the search for lower states, in our DFT code (111 atoms): 543 s on 16 vCPUs (AMD EPYC).", "the free atom in r²SCAN, in our DFT code (1 atoms): 465 s on 8 vCPUs (AMD EPYC).", "the free atom in r²SCAN+rVV10, in our DFT code (1 atoms): 400 s on 8 vCPUs (AMD EPYC).", "the free atom in PBEsol, in our DFT code (1 atoms): 123 s on 8 vCPUs (AMD EPYC).", "the free atom in HSE06, in our DFT code (1 atoms): 120 s on 8 vCPUs (AMD EPYC).", "the free atom in DD-PBE0, in our DFT code (1 atoms): 162 s on 8 vCPUs (AMD EPYC 9755).", "the guest's own crystal, relaxed in r²SCAN, in our DFT code (1 atoms): 10 s on 8 vCPUs (AMD EPYC).", "the guest's own crystal, relaxed in r²SCAN+rVV10, in our DFT code (1 atoms): 13 s on 8 vCPUs (AMD EPYC).", "the guest's own crystal, relaxed in PBEsol, in our DFT code (1 atoms): 11 s on 8 vCPUs (AMD EPYC)."]}